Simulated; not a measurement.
{"formula": "CsHg(NO3)Cl2", "space_group": "P6_3/mmc", "property": "spin–orbit splittings at the band edges", "method": {"name": "r²SCAN with spin–orbit coupling", "program": "dft", "known_error": "In our tests on 11 semiconductors with no atom heavier than tellurium, r²SCAN's split-off energies were typically 5% under the measured ones (in Carrier and Wei, arXiv:cond-mat/0403409), while its gaps are usually too narrow, and its spin splittings have had only one test against measurement (Sakano et al., arXiv:1205.3005)."}, "notes": ["The bands, and so the gap, were made self-consistent with spin–orbit coupling, with no atom moved.", "The crystal has an inversion, which with time reversal keeps every level twofold, so no band's spins are split.", "The remaining notes are on the crystal's structure and ground state.", "The gap in r²SCAN is typically 20 to 30% too narrow, by our tests."], "structure": {"cell": {"a": 5.934, "c": 11.501}, "sites": [["Cs", "2a", 0, 0, 0], ["Hg", "2c", "1/3", "2/3", 0.25], ["N", "2d", "1/3", "2/3", 0.75], ["Cl", "4f", "1/3", "2/3", 0.0494], ["O", "6h", 0.7889, 0.5778, 0.25]], "relaxed_in": "r²SCAN", "starting_structure": "a calculated one from the Open Quantum Materials Database"}, "values": {"r²SCAN_gap_without_the_coupling_eV": 3.46, "r²SCAN_gap_with_the_coupling_eV": 3.46, "valence_top_at": "Γ", "conduction_bottom_at": "Γ", "valence_spin_splitting_meV": 0, "valence_spin_splitting_coefficient_α_eV_Å": 0, "conduction_spin_splitting_meV": 0, "conduction_spin_splitting_coefficient_α_eV_Å": 0}, "measured": ["Measured: band gap 3.1 eV."], "ground_state": {"method": "r²SCAN", "program": "dft", "energy_above_hull_meV_per_atom": 0, "magnetic_order": "none"}, "notes_on_the_results": {"notes": ["Without the coupling, neither edge is a threefold level that lies clear of the other bands, so no split-off energy is given."]}, "run_times": {"this_property": ["r²SCAN+SOC single point with band energies (16 atoms, 32 k-points, with a search for the band edges over many further k-points): 14 s on 16 vCPUs (AMD EPYC)."]}}